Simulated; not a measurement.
{"formula": "Ca2CuSi2", "space_group": "C2/m", "property": "orbital make-up of the electronic states", "method": {"name": "r²SCAN, with Löwdin's projections of the states", "program": "our DFT code", "known_error": "In our tests on 61 crystals, our DFT code and VASP agreed within 0.05 eV on a centre and 1 point on a share nine times in ten, but another choice of orbitals often changes a share by 10 to 60% of itself, and typically moves a centre by 0.1 eV, or by 0.3 for an early metal's d and 0.7 for a metal's p."}, "notes": ["Our DFT code projects the states on free atoms' orbitals, made orthogonal by Löwdin's method, and our own script averages over energy, so counts and shares are approximate.", "A shell's centre is the mean energy of the middle 80% of its filled states, over all its element's atoms, and its marks are the means around their 10% and 90% points. Its count includes its share of the bonds, so a formally empty shell has one too.", "Energies are from the Fermi level, and states are counted down to −12 eV, or −17 for Si 3p. A shell may have gaps between its marks, so its centre is a mean and needn't be a level. Weight in a distant band can pull a mark far out, and the centre too.", "Densities of states are of both spins, and are converged to about 5%, except beside narrow peaks and in dips. Those at the Fermi level are averaged over about 0.1 eV, so beside a steep edge they take in its tail.", "The rest of the states lies in shells that aren't named, such as most elements' outer s, or in no orbital, as between the atoms. Most metals' empty p shells aren't projected on, so their neighbours' counts and shares take in part of that weight.", "The empty d shell of Ca is projected on for the shares, and not for the counts.", "The d shell of Ca is wide enough to take in part of the neighbours' states, so its weight at the Fermi level can be too high."], "values": {"filled_shells": {"Cu 3d": {"electrons_per_atom": 9.8, "centre_eV": -3.15, "lower_mark_eV": -3.7, "upper_mark_eV": -2.3}, "Si 3p": {"electrons_per_atom": 3.7, "centre_eV": -2.26, "lower_mark_eV": -5.1, "upper_mark_eV": -0.5}}, "states_at_the_fermi_level_per_eV_per_atom": 0.31, "mean_states_per_eV_per_atom_in_ranges_from_the_fermi_level": {"−1.5 to 0 eV": 0.53, "−0.3 to 0 eV": 0.38, "0 to 0.3 eV": 0.26, "0 to 1.5 eV": 0.34}, "shares_at_the_fermi_level_percent": {"Si 3p": 52, "Ca 3d": 30, "Cu 3d": 8, "the rest": 10}, "states_at_the_fermi_level_per_eV_per_atom_of_its_element": {"Ca 3d": 0.23, "Cu 3d": 0.12, "Si 3p": 0.4}}, "structure": {"cell": {"a": 10.398, "b": 4.311, "c": 10.436, "beta": 119.3}, "sites": [["Ca", "4i", 0.0165, 0, 0.3302], ["Ca", "4i", 0.1934, 0, 0.1087], ["Cu", "4i", 0.2692, 0, 0.6457], ["Si", "4i", 0.3644, 0, 0.4418], ["Si", "4i", 0.4938, 0, 0.1129]], "relaxed_in": "r²SCAN", "starting_structure": "a calculated one from the Open Quantum Materials Database"}, "ground_state": {"method": "r²SCAN", "program": "our DFT code", "energy_above_hull_meV_per_atom": 10, "magnetic_order": "none"}, "notes_on_the_results": {"notes": ["Within 1.5 eV of the Fermi level the density of states, per eV and atom and averaged over about 0.1 eV, is highest (0.79) at +1.25 eV. Within 1.5 eV of the Fermi level it is lowest (0.13) at +0.90 eV."]}, "run_times": {"this_property": ["Our DFT code, r²SCAN single point with density of states, 2 runs (10 atoms, 9×9×9 k-mesh, 17×17×17 k-mesh for the density of states): 71 to 77 s each on 16 vCPUs (AMD EPYC).", "Of these, the runs added for the analysis of the shells (methods run: r²SCAN) used 19 vCPU-minutes.", "Of these, the runs added for the analysis of the Fermi level (methods run: r²SCAN) used 21 vCPU-minutes.", "A calculation may also rest on runs that weren't added for it."]}}